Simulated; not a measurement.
{"formula": "KAgOsBr6", "space_group": "P312", "property": "effective masses", "method": {"name": "r²SCAN+rVV10 without spin–orbit coupling or phonons, as the bare bands' conductivity masses, averaged over each edge's carriers at 300 K", "program": "The DFT code and BoltzTraP2 26.3.1", "known_error": "We have no test on magnets or on bands as narrow as its holes', whose masses depend strongly on the functional, and whose real carriers often hop as small polarons."}, "notes": ["A carrier's mass is the harmonic mean over directions.", "The distance to the next band is the least at one k-point, among the states within 0.1 eV of the edge.", "The masses are averaged over magnetic domains.", "Spin–orbit coupling on its heavy atoms can change the masses markedly.", "The moments are held in their order, which a real crystal may have lost at 300 K. Another order, even of nearly the same energy, can halve or double a heavy mass.", "Values are capped at 50 mₑ. A heavier mass is only rough, and the interpolation's noise can make it far too light.", "The remaining notes are on the crystal's structure and ground state.", "Without a U, the gap in r²SCAN+rVV10 of a compound with moments on an open d shell can be several times too narrow.", "The magnetic orders were compared without spin–orbit coupling, which is strong on Os, and can change which is lowest.", "r²SCAN+rVV10 can choose the wrong magnetic order, or give one to a crystal that really has none."], "caution": "Some of these results are doubtful; see the notes after them.", "values": {"electron_mass_mₑ": 1.9, "electron_masses_by_direction_mₑ": {"in the ab plane": 1.3, "along c": "over 50"}, "electron_density_of_states_mass_mₑ": 2.3, "effective_density_of_conduction_states_at_300_K_per_cm3": 8.8e+19, "distance_to_the_next_conduction_band_of_its_spin_eV": 0.11, "hole_mass_mₑ": 4.2, "hole_masses_by_direction_mₑ": {"in the ab plane": 2.9, "along c": "over 50"}, "hole_density_of_states_mass_mₑ": 5.6, "effective_density_of_valence_states_at_300_K_per_cm3": 3.3e+20, "distance_to_the_next_valence_band_of_its_spin_eV": 0.22}, "structure": {"cell": {"a": 7.018, "c": 6.672}, "sites": [["K", "1a", 0, 0, 0], ["Ag", "1d", "1/3", "2/3", 0.5], ["Os", "1f", "2/3", "1/3", 0.5], ["Br", "6l", 0.3852, 0.0368, 0.7161]], "relaxed_in": "r²SCAN+rVV10", "starting_structure": "a calculated one from the Alexandria database"}, "ground_state": {"method": "r²SCAN+rVV10", "program": "dft", "energy_above_hull_meV_per_atom": 65, "magnetic_order": "antiferromagnetic"}, "notes_on_the_results": {"notes": ["Electrons: 1.27 mₑ in the ab plane and 220 along c, with a harmonic mean of 1.91. Their density-of-states mass, with all bands and valleys, is 2.31 mₑ. At the edge's own wavevector, the next band of its spin lies 0.23 eV higher. Among the states within 0.1 eV of the edge, that vertical distance falls to about 0.11 eV.", "Holes: 2.88 mₑ in the ab plane and 60 along c, with a harmonic mean of 4.22. Their density-of-states mass, with all bands and valleys, is 5.63 mₑ. At the edge's own wavevector, the next band of its spin lies 0.38 eV lower. Among the states within 0.1 eV of the edge, that vertical distance falls to about 0.22 eV.", "The gap of these bands, 0.19 eV, is well under HSE06's, 1.18, so their edges may be other states than the real ones, or have other shapes.", "The magnetic cell is twice as large as the crystal's primitive cell. That folds the bands, so the next band can be the same one, brought from another wavevector.", "The remaining notes are on the crystal's structure and ground state.", "A distortion to a lower symmetry strains the crystal by up to 1.7% and shifts atoms by up to 0.08 Å, which is averaged out in the structure that is given."]}, "run_times": {"this_property": ["r²SCAN+rVV10 single point with band energies, 6 runs (18 atoms, 75 k-points, spin-polarised): from 29 s (bands at 34 k-points) to 5.2 min (bands at 320 k-points) on 16 vCPUs (Intel Xeon), summing to 14 min.", "BoltzTraP2, band interpolation and Boltzmann transport (18 atoms, 8 bands, 497 irreducible k-points): 4 s on 4 vCPUs (Intel Xeon).", "Together these used 3.6 vCPU-hours."]}}